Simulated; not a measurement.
{"formula": "VFeRh4Zn2", "space_group": "P4/mmm", "property": "relaxed structure and formation energy", "method": {"name": "r²SCAN", "program": "dft", "known_error": "On magnetic metals in our tests, it missed measured formation enthalpies by 0.08 eV per atom and volumes by 2% on average. Its competing phases and elements may have used any of our builds. Put on one zero, their energies agreed within 0.13 meV per atom in nine of ten, but about one magnetic run in fifty ended in another state."}, "notes": ["A learned potential took the relaxation's first steps, and DFT finished it. No distortion of lower symmetry was looked for, except any that an order of spins or orbitals brings, so the crystal may be unstable against one.", "The hull is built from a list of measured and predicted phases of these elements, in the same method. Most of those were relaxed by a learned potential and then loosely by DFT, which in a few left the potential's cell as it was.", "In our tests the cohesive energies of 22 transition metals missed by 0.4 eV per atom on average, and a compound carries its elements' errors in proportion.", "The states at the Fermi level are averaged over about 0.1 eV.", "A label such as Zn1 counts that element's sites, in the structure's order.", "Our list of phases has no other structure of this formula, so none was compared.", "r²SCAN puts the magnetic metals Cr, Fe and Co too low in energy beside many of their compounds, so one that has been made can seem unstable, most of all where that element is among its competing phases. In our tests, the formation energies of CoSb, Co₂P, Zr₂Co, HfCo₂, FeGe, FeSi and Cr₃Si lay about 0.1 to 0.2 eV per atom above measured ones, but those of Pt's alloys with Cr or Fe (CrPt₃, FePt, FePt₃ and Fe₃Pt) lay about as far below.", "r²SCAN can give a metal moments that are too large, or that the real one lacks, and can choose the wrong order."], "values": {"formation_energy_eV_per_atom": -0.468, "energy_above_hull_meV_per_atom": 0, "cohesive_energy_eV_per_atom": 4.72, "band_gap_eV": 0.0, "states_at_fermi_level_per_eV_per_atom": 0.21, "unenhanced_sommerfeld_coefficient_mJ_per_K2_per_mol_of_atoms": 0.5, "density_g_per_cm3": 10.13, "volume_Å3_per_atom": 13.3, "magnetic_order": "ferromagnetic", "kind_of_order_is_decided_in_this_method": true, "net_moment_μB_per_formula_unit": 5.03, "dimensions_of_bonding": 3, "is_polar": false, "nearest_neighbours_Å": {"Rh–Zn": 2.58, "V–Rh": 2.58, "Fe–Rh": 2.59}, "neighbours": {"V": "8 Rh at 2.58 Å and 6 Zn (4 at 2.97 and 2 at 3.01 Å)", "Fe": "8 Rh at 2.59 Å and 6 Zn (4 at 2.97 and 2 at 3.01 Å)", "Rh": "2 V at 2.58 Å, 4 Zn (2 at 2.58 and 2 at 2.59 Å), 2 Fe at 2.59 Å and 6 Rh (4 at 2.97, 1 at 2.99 and 1 at 3.03 Å)", "Zn1": "8 Rh at 2.59 Å, 4 Fe at 2.97 Å and 2 V at 3.01 Å", "Zn2": "8 Rh at 2.58 Å, 4 V at 2.97 Å and 2 Fe at 3.01 Å"}, "lowest_mixture_of_other_formulas": [{"formula": "VRh3Zn2", "space_group": "Cmmm", "share_of_atoms": 0.625, "formation_energy_eV_per_atom": -0.531, "structure_is_by_analogy": true}, {"formula": "Fe3Rh4Zn", "space_group": "R-3m", "share_of_atoms": 0.333, "formation_energy_eV_per_atom": -0.339, "structure_is_by_analogy": true}, {"formula": "VRh", "space_group": "Cmmm", "share_of_atoms": 0.042, "formation_energy_eV_per_atom": -0.442, "structure_is_from": "the Materials Project"}], "energy_above_that_mixture_meV_per_atom": -5}, "structure": {"cell": {"a": 4.206, "c": 6.015}, "sites": [["V", "1a", 0, 0, 0], ["Fe", "1d", 0.5, 0.5, 0.5], ["Rh", "4i", 0, 0.5, 0.2483], ["Zn", "1b", 0, 0, 0.5], ["Zn", "1c", 0.5, 0.5, 0]], "relaxed_in": "r²SCAN", "before_relaxation": {"source": "a calculated one from the Open Quantum Materials Database", "space_group": "P4/mmm", "cell": {"a": 4.211, "c": 6.144}, "sites": [["V", "1a", 0, 0, 0], ["Fe", "1d", 0.5, 0.5, 0.5], ["Rh", "4i", 0, 0.5, 0.2474], ["Zn", "1b", 0, 0, 0.5], ["Zn", "1c", 0.5, 0.5, 0]]}}, "notes_on_the_results": {"notes": ["The formation energy is relative to bcc V, ferromagnetic bcc Fe, fcc Rh and hcp Zn.", "It has no gap, as the valence and conduction bands overlap, by at least 0.57 eV."]}, "run_times": {"relaxation_and_ground_state": ["The learned potential PET-OMat, first guess at the structure, which DFT may not use (8 atoms): 8 s on 4 vCPUs (AMD EPYC).", "r²SCAN single point, 11 runs: from 8 s (8 atoms, 392 k-points, light settings) to 26 s (16 atoms, 200 k-points, spin-polarised, light settings) on 4 vCPUs (AMD EPYC), summing to 3.0 min.", "r²SCAN single point, 4 runs (spin-polarised): from 11 s (16 atoms, 250 k-points, light settings) to 21 s (32 atoms, 98 k-points, light settings) on 16 vCPUs (AMD EPYC), summing to 68 s.", "r²SCAN relaxation (8 atoms, 384 k-points, spin-polarised, 5 steps): 14 s on 16 vCPUs (AMD EPYC).", "r²SCAN single point with band energies, 3 runs (8 atoms, 810 k-points, spin-polarised): from 12 s (bands at 39 k-points) to 22 s (bands at 604 k-points) on 16 vCPUs (AMD EPYC), summing to 48 s.", "r²SCAN single point with band energies (8 atoms, 810 k-points, bands at 18 k-points, spin-polarised): 24 s on 4 vCPUs (AMD EPYC).", "Together these used 49 vCPU-minutes."]}}